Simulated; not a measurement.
{"material": "amorphous Ge₁₃S₆₄Se₂₃", "family": "infrared chalcogenide glasses", "design": {"base": "S", "second": "Ge", "second_percent": 13, "third": "Se", "third_percent": 23, "fourth": null, "fourth_percent": 0}, "nominal_atomic_percent": {"Ge": 13.0, "S": 64.0, "Se": 23.0}, "method": "One cell of this glass, which learned potentials quenched from the melt and DFT then relaxed. One cell's values scatter about the glass's. The melts were cooled under a load, which was chosen to bring six trial glasses near their measured densities. So fast a quench leaves more disorder than a real glass has, and the composition may really crystallise or unmix. VASP then calculated the cells in r²SCAN+rVV10 at one k-point, without spin. A cell counts as relaxed if no force is over 0.15 eV/Å. A learned potential proposes how the ions follow a strain or a field, and directions in which it slides are pinned. That can leave one cell's modulus a fifth too high. The moduli are Voigt's averages, an upper bound. Neighbours are counted within 0.4 Å of the sum of their covalent radii but not across four-membered rings, and their means are over the atoms. The mean bond length averages each kind of bond's median. The formation energy is from the elements' crystals and molecules, whose runs had their own cutoff and k-meshes, with no correction. The electrons' responses are plain r²SCAN's. The spectrum is of independent electrons on a finer mesh, with the empty bands raised by HSE06's shift. Tauc's line is fitted where α is 100,000 to 400,000 per cm. The index is at 1550 nm, from that spectrum alone. The index leaves out the defects' absorption, below the Tauc gap or under 0.25 eV in r²SCAN. A nearly gapless cell's index can be a fifth from the others'.", "check_against_measurements": {"summary": "Against measurements on chalcogenide films and glasses, this method's mean error, and its root-mean-square error in a change, were: density 3% low and 4% (32 cases, and 1 with no value); Young's modulus 14% low and 20% (32 cases); index 7% high and 11% (18 cases); dielectric constant κ 4% high and 24% (8 cases, and 2 with no value); Tauc gap 22% low and 29% (27 cases). Over amorphous materials of all sorts, they were 1% high and 2% for 50 bond lengths, and 1% high and 13% for 53 coordination numbers. Between like materials the Tauc gap did no better than predicting no change. There were too few cases to judge dielectric constant κ. No formation energy or thermal conductivity was compared.", "properties": {"density": {"bar": "met", "least_change_taken_as_resolved": "10%"}, "Young's modulus": {"bar": "missed, with an error in a change of 20%, against a bar of 13% and 44% for predicting no change", "least_change_taken_as_resolved": "22%"}, "refractive index": {"bar": "missed, with an error in a change of 11%, against a bar of 3.5% and 22% for predicting no change", "least_change_taken_as_resolved": "13%"}, "mean bond length": {"bar": "missed, with an error in a change of 2.7% among films, against a bar of 2% and 22% for predicting no change", "least_change_taken_as_resolved": "4%"}, "mean coordination number": {"bar": "missed, with an error in a change of 13% (15% among films), against a bar of 10% and 69% for predicting no change", "least_change_taken_as_resolved": "17%"}}, "failed": {"Tauc gap, between like materials": "an error in a change of 29%, against a bar of 9% and 24% for predicting no change"}}, "atoms_in_the_cell": {"Ge": 13, "S": 64, "Se": 23}, "density_g_per_cm3": 2.853, "youngs_modulus_gpa": 11.277, "mean_coordination": 2.26, "mean_bond_length_angstrom": 2.203, "formation_energy_ev_per_atom": -0.049, "static_dielectric_constant": 5.749, "refractive_index": 2.182, "tauc_gap_ev": 2.125, "bulk_modulus_gpa": 8.703, "shear_modulus_gpa": 4.391, "electronic_dielectric_constant": 4.894, "hse06_gap_between_levels_at_gamma_ev": 2.405, "failures": [], "structure_from_the_learned_potential": {"cubic_cell_side_angstrom": 14.051, "positions_angstrom": {"Ge": [[10.31, 2.863, 1.92], [7.481, 0.5, 13.015], [13.38, 3.719, 2.788], [1.539, 6.17, 7.936], [0.804, 12.41, 6.334], [6.681, 6.066, 7.1], [1.864, 9.412, 6.805], [8.159, 13.731, 10.261], [10.763, 1.564, 9.348], [6.191, 3.968, 13.082], [12.852, 7.768, 6.22], [12.434, 0.468, 6.722], [3.921, 4.328, 6.029]], "S": [[2.977, 7.875, 7.949], [0.97, 1.249, 13.415], [9.58, 8.521, 5.929], [6.678, 0.754, 4.522], [8.394, 3.68, 5.469], [8.627, 4.927, 7.034], [8.641, 1.206, 8.722], [1.818, 11.317, 2.742], [9.408, 13.848, 12.114], [1.747, 4.877, 6.163], [13.059, 9.515, 2.204], [8.249, 3.702, 2.374], [3.284, 13.445, 8.469], [2.184, 7.446, 1.478], [7.363, 7.701, 8.459], [0.709, 10.884, 7.973], [6.374, 7.224, 12.565], [2.982, 6.329, 0.035], [10.599, 6.034, 9.845], [7.833, 2.598, 13.684], [6.552, 5.912, 0.139], [1.859, 5.277, 9.983], [3.607, 10.555, 2.097], [13.103, 3.502, 0.558], [3.151, 2.317, 10.114], [12.039, 8.635, 0.73], [5.084, 12.503, 8.543], [4.056, 3.262, 13.364], [3.59, 10.455, 5.815], [8.142, 11.924, 5.107], [1.088, 2.749, 3.808], [2.906, 12.38, 5.487], [11.459, 12.796, 7.754], [11.542, 2.94, 3.773], [6.939, 13.401, 0.788], [5.013, 4.829, 7.903], [5.829, 1.358, 6.284], [4.449, 11.464, 12.21], [11.307, 9.26, 6.919], [8.317, 11.771, 9.197], [7.957, 9.07, 6.997], [0.577, 0.41, 7.118], [7.733, 11.572, 0.026], [6.389, 12.761, 4.426], [8.709, 5.008, 3.845], [1.231, 10.606, 11.433], [9.215, 6.401, 11.232], [11.719, 2.419, 7.506], [11.236, 4.377, 0.552], [6.199, 0.216, 11.228], [12.278, 14.048, 4.548], [5.868, 6.952, 5.2], [10.513, 9.655, 10.966], [4.664, 10.535, 8.955], [10.165, 0.752, 1.179], [0.564, 8.673, 5.16], [13.451, 6.745, 8.101], [5.151, 6.266, 11.262], [1.327, 0.799, 3.238], [6.981, 10.143, 1.19], [9.268, 11.522, 3.434], [5.082, 5.261, 4.33], [5.316, 10.161, 10.902], [13.25, 7.779, 11.673]], "Se": [[3.755, 1.976, 5.802], [1.151, 8.457, 10.96], [9.956, 8.185, 12.454], [1.087, 3.248, 9.804], [8.334, 10.286, 10.793], [2.705, 0.222, 10.464], [3.761, 8.436, 2.756], [10.859, 2.834, 11.343], [0.253, 11.145, 1.195], [13.048, 11.977, 4.794], [13.214, 0.027, 13.151], [6.361, 4.437, 10.779], [3.329, 4.292, 1.078], [13.608, 6.064, 3.169], [2.553, 13.915, 0.071], [8.649, 9.586, 2.633], [3.234, 0.819, 2.107], [12.15, 13.834, 1.218], [13.323, 7.083, 13.779], [12.148, 4.678, 10.785], [11.854, 13.535, 9.789], [2.664, 10.51, 13.105], [11.765, 6.438, 4.575]]}}, "structure_relaxed_by_dft": {"cubic_cell_side_angstrom": 14.097, "positions_angstrom": {"Ge": [[10.348, 2.95, 1.916], [7.318, 0.172, 13.125], [13.438, 3.769, 2.788], [1.591, 6.205, 7.95], [0.846, 12.48, 6.384], [6.713, 6.156, 7.1], [1.897, 9.459, 6.789], [8.218, 13.734, 10.335], [10.817, 1.545, 9.478], [6.026, 3.641, 13.101], [12.909, 7.819, 6.202], [12.509, 0.462, 6.849], [3.966, 4.352, 6.052]], "S": [[3.024, 7.928, 7.928], [0.928, 1.27, 13.391], [9.644, 8.611, 5.926], [6.799, 0.838, 4.625], [8.526, 3.787, 5.519], [8.709, 5.095, 7.041], [8.683, 1.24, 8.851], [1.815, 11.431, 2.711], [9.346, 13.793, 12.275], [1.775, 4.859, 6.212], [13.13, 9.52, 2.175], [8.277, 3.737, 2.434], [3.315, 13.495, 8.459], [2.122, 7.525, 1.405], [7.347, 7.835, 8.444], [0.741, 10.916, 7.988], [6.536, 6.853, 12.488], [3.034, 6.48, 14.068], [10.783, 5.962, 9.879], [7.159, 2.096, 0.173], [6.49, 5.593, 0.065], [1.871, 5.346, 10.021], [3.556, 10.566, 2.053], [13.148, 3.578, 0.547], [3.344, 2.39, 10.085], [12.119, 8.697, 0.659], [5.127, 12.567, 8.465], [3.761, 3.378, 13.204], [3.625, 10.52, 5.826], [8.419, 12.102, 5.114], [1.097, 2.792, 3.84], [2.927, 12.436, 5.472], [11.508, 12.818, 7.852], [11.59, 2.989, 3.77], [6.464, 13.004, 0.67], [5.088, 4.84, 7.912], [5.887, 1.412, 6.364], [4.202, 11.669, 12.081], [11.356, 9.282, 6.97], [8.39, 11.791, 9.227], [8.004, 9.157, 6.953], [0.618, 0.402, 7.262], [6.871, 11.028, 0.137], [6.622, 12.886, 4.47], [8.736, 5.078, 3.853], [0.966, 10.711, 11.491], [9.31, 6.318, 11.172], [11.802, 2.424, 7.657], [11.293, 4.477, 0.56], [6.194, 0.098, 11.211], [12.401, 0.075, 4.644], [5.881, 7.004, 5.186], [10.483, 9.662, 11.134], [4.703, 10.621, 8.969], [10.211, 0.879, 1.065], [0.567, 8.735, 5.144], [13.537, 6.779, 8.073], [5.482, 5.896, 11.069], [1.355, 0.848, 3.285], [7.297, 10.094, 1.878], [9.638, 12.126, 3.48], [5.095, 5.298, 4.338], [5.266, 10.347, 10.942], [13.232, 7.782, 11.646]], "Se": [[3.818, 1.987, 5.825], [1.013, 8.597, 10.873], [9.912, 8.094, 12.489], [1.251, 3.269, 9.812], [8.312, 10.335, 10.848], [2.848, 0.313, 10.447], [3.599, 8.488, 2.801], [10.95, 2.814, 11.485], [0.199, 11.217, 1.219], [13.111, 12.071, 4.879], [13.261, 14.053, 13.252], [6.634, 3.961, 10.836], [3.209, 4.402, 0.94], [13.69, 6.113, 3.175], [2.526, 14.045, 0.089], [9.442, 10.177, 2.408], [3.215, 0.99, 2.063], [12.138, 13.894, 1.232], [13.368, 7.115, 13.741], [12.292, 4.606, 10.867], [11.866, 13.543, 9.905], [2.493, 10.682, 13.074], [11.804, 6.559, 4.512]]}}, "run_times": ["melt and quench on a learned NEP in LAMMPS, and an anneal on PET-MAD-S 1.6, 6 runs (100 atoms): 1,161 to 1,206 s each on 4 vCPUs (AMD EPYC).", "r²SCAN+rVV10 relaxation in VASP, 6 runs (100 atoms): 312 to 2,002 s each on 16 vCPUs (AMD EPYC, Intel Xeon).", "r²SCAN response to a field in VASP, 4 runs (100 atoms): 1,005 to 2,831 s each on 16 vCPUs (AMD EPYC, Intel Xeon).", "r²SCAN+rVV10 force constants in VASP, 4 runs (100 atoms): 421 to 853 s each on 16 vCPUs (AMD EPYC, Intel Xeon).", "r²SCAN+rVV10 elastic constants in VASP, 6 runs (100 atoms): 709 to 1,037 s each on 16 vCPUs (AMD EPYC, Intel Xeon).", "HSE06 levels in VASP, 4 runs (100 atoms): 95 to 291 s each on 16 vCPUs (AMD EPYC).", "r²SCAN optical spectrum in VASP, 4 runs (100 atoms): 483 to 929 s each on 16 vCPUs (AMD EPYC, Intel Xeon)."]}